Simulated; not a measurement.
{"formula": "PtAs2", "space_group": "Pa-3", "property": "point defect", "of": {"defect": "interstitial H"}, "method": {"name": "HSE06 supercell at one k-point, with the atoms held where r²SCAN left them after a search in PBEsol, and corrected for its size", "program": "VASP 6.6.1, with our DFT code for the band gap and the permittivities, and pydefect 0.10.1 for the correction", "known_error": "Hydrogen's levels were 0.09 eV from measured ones on average in eight semiconductors."}, "notes": ["Charges from +1 to −1 were calculated, in a supercell of 48 atoms whose images lie 10.4 Å apart. There, at one mean-value k-point, away from Γ, VASP relaxed ten defect structures with PBEsol, and then, with r²SCAN, the best at each charge that the defect held. A relaxation stops, often at its first step in the second functional, once it is predicted to gain under 4 meV more in the first or 8 meV in the second, and that gain is counted. One that runs out of steps may have up to 50 meV left. The size correction (after Kumagai and Oba) uses a static permittivity of 27.", "This method can miss carriers that trap themselves on low-spin Co in its oxides, so it may miss one on Pt here, and a shallow level may in truth be deep.", "Only the nearest neighbours are listed, so longer bonds may be left out.", "A shallow level's depth isn't the hybrid's own, since the model takes its mass and permittivity from the study in r²SCAN."], "caution": "The crystal's structure or ground state is in some doubt; see the notes after the results.", "values": {"host_band_gap_eV": 0.61, "stable_charges": [1, 0], "transition_levels": [{"charges": "+1/0", "above_valence_band_eV": 0.61, "below_conduction_band_eV": 0.0, "kind": "shallow donor"}]}, "structure": {"cell": {"a": 6.009}, "sites": [["Pt", "4a", 0, 0, 0], ["As", "8c", 0.384, 0.384, 0.384]], "relaxed_in": "r²SCAN", "starting_structure": "a measured one from the Crystallography Open Database"}, "ground_state": {"method": "r²SCAN", "program": "our DFT code", "energy_above_hull_meV_per_atom": 0, "magnetic_order": "none"}, "notes_on_the_results": {"notes": ["VASP then ran HSE06 on three of the defect's structures and on the perfect cell, with the atoms held. Those are the states that were stable in r²SCAN or might become so, and the hybrid hasn't tested any other charge. The valence-band top is the perfect cell's highest level, moved by r²SCAN's step from its k-point to the true top, and the gap of 0.6 eV is HSE06's by our DFT code. These values leave out spin–orbit coupling, which widens the ground state's gap by 0.02 eV.", "As the Fermi level rises through the gap, the defect's charge goes from +1 to 0. (+1/0) is shallow: no deeper state of its electron was found, and a hydrogen-like model with a calculated band mass of 0.18 free-electron masses binds it by under 0.01 eV. No negative state was found to be stable in the gap (though the crossing (+1/−1) lies only 0.08 eV inside the conduction band).", "Counting from the valence-band top, the study from r²SCAN's energies, in the same gap, has (+1/0) shallow, under 0.01 eV from the conduction-band bottom by a hydrogen-like model.", "At a charge of +1, it has 1 Pt at 1.62 Å and 1 As at 1.88 Å.", "The remaining notes are on the crystal's structure and ground state.", "In r²SCAN, a gap as narrow as this crystal's is often half the real one, or less."]}, "run_times": {"this_property": ["Our DFT code, r²SCAN single point (12 atoms, 54 k-points): 7 s on 4 vCPUs (AMD EPYC).", "Our DFT code, HSE06 single point with band energies (12 atoms, 5×5×5 k-mesh, bands at 3 k-points): 2.0 min on 16 vCPUs (AMD EPYC).", "Our DFT code, r²SCAN single point with band energies (12 atoms, 5×5×5 k-mesh, bands at 4 k-points): 7 s on 4 vCPUs (AMD EPYC).", "Our DFT code, r²SCAN DFPT Γ-point phonons, permittivity and Born charges with their ground state (12 atoms, 5×5×5 k-mesh, further k-points of its own for the field's response): 61 s on 16 vCPUs (Intel Xeon).", "pydefect, finite-size charge corrections, 12 runs: 2 s each on 4 vCPUs (AMD EPYC), summing to 24 s.", "Its runs, timed or not, include those on the perfect crystal, and the semilocal search for the defect's structures."]}}